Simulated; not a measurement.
{"formula": "Ce2YNi2Si2", "space_group": "R-3m", "property": "relaxed structure and formation energy", "method": {"name": "r²SCAN", "program": "dft", "known_error": "On alloys and other crystals with few anions or none in our tests, it missed measured formation enthalpies by 0.05 eV per atom and volumes by 1.5% on average. Its competing phases and elements may have used any of our builds. Put on one zero, their energies agreed within 0.13 meV per atom in nine of ten, but about one magnetic run in fifty ended in another state."}, "notes": ["A learned potential took the relaxation's first steps, and DFT finished it. No distortion of lower symmetry was looked for, except any that an order of spins or orbitals brings, so the crystal may be unstable against one.", "The hull is built from a list of measured and predicted phases of these elements, in the same method. Most of those were relaxed by a learned potential and then loosely by DFT, which in a few left the potential's cell as it was.", "In our tests the cohesive energies of 22 transition metals missed by 0.4 eV per atom on average, and a compound carries its elements' errors in proportion.", "The states at the Fermi level are averaged over about 0.1 eV.", "Our list of phases has no other structure of this formula, so none was compared.", "r²SCAN leaves the 4f electron of trivalent Ce at the Fermi level, which can make an insulator a metal. A partly filled 4f shell has several states in r²SCAN, and a calculation can end in one that is up to 0.1 eV per atom above the lowest.", "The moment on Ce is the spin alone, without the orbital moment, which opposes the spin and is usually larger."], "caution": "Some of these results are doubtful; see the notes after them.", "values": {"formation_energy_eV_per_atom": -0.688, "energy_above_hull_meV_per_atom": 29, "cohesive_energy_eV_per_atom": 5.08, "band_gap_eV": 0.0, "states_at_fermi_level_per_eV_per_atom": 0.72, "unenhanced_sommerfeld_coefficient_mJ_per_K2_per_mol_of_atoms": 1.7, "density_g_per_cm3": 6.9, "volume_Å3_per_atom": 18.65, "magnetic_order": "ferromagnetic", "kind_of_order_is_decided_in_this_method": true, "net_moment_μB_per_formula_unit": 1.08, "dimensions_of_bonding": 3, "is_polar": false, "nearest_neighbours_Å": {"Ni–Si": 2.37, "Ce–Ce": 2.87, "Y–Si": 3.04}, "neighbours": {"Ce": "3 Ce at 2.87 Å, 3 Ni at 2.93 Å, 3 Si at 2.96 Å and 1 Y at 3.68 Å [1 more Si at 3.39 Å]", "Y": "6 Si at 3.04 Å, 6 Ni at 3.07 Å and 2 Ce at 3.68 Å", "Ni": "3 Si at 2.37 Å, 3 Ce at 2.93 Å and 3 Y at 3.07 Å", "Si": "3 Ni at 2.37 Å, 3 Ce at 2.96 Å and 3 Y at 3.04 Å [1 more Ce at 3.39 Å]"}, "lowest_mixture_of_other_formulas": [{"formula": "Ce3Ni2Si2", "space_group": "R-3m", "share_of_atoms": 0.6, "formation_energy_eV_per_atom": -0.687, "structure_is_by_analogy": true}, {"formula": "Y3NiSi2", "space_group": "Pnma", "share_of_atoms": 0.171, "formation_energy_eV_per_atom": -0.809, "structure_is_by_analogy": true}, {"formula": "YNiSi", "space_group": "I4_1md", "share_of_atoms": 0.171, "formation_energy_eV_per_atom": -0.839, "structure_is_by_analogy": true}, {"formula": "CeNi", "space_group": "Fd-3m", "share_of_atoms": 0.057, "formation_energy_eV_per_atom": -0.386, "structure_is_from": "Alexandria"}], "energy_above_that_mixture_meV_per_atom": 29}, "structure": {"cell": {"a": 4.098, "c": 26.926}, "sites": [["Ce", "6c", 0, 0, 0.1366], ["Y", "3a", 0, 0, 0], ["Ni", "6c", 0, 0, 0.406], ["Si", "6c", 0, 0, 0.2626]], "relaxed_in": "r²SCAN", "before_relaxation": {"source": "a calculated one from the Alexandria database", "space_group": "R-3m", "cell": {"a": 4.111, "c": 26.933}, "sites": [["Ce", "6c", 0, 0, 0.1366], ["Y", "3a", 0, 0, 0], ["Ni", "6c", 0, 0, 0.4048], ["Si", "6c", 0, 0, 0.2627]]}}, "notes_on_the_results": {"notes": ["The formation energy is relative to fcc Ce, hcp Y (ferromagnetic in r²SCAN, unlike the real metal; the moments lower that metal by about 40 meV per Y atom), ferromagnetic fcc Ni and diamond Si.", "DFT often gives a metal weak moments that the real one lacks, so this one's may not be real."]}, "run_times": {"relaxation_and_ground_state": ["The learned potential PET-OMat, first guess at the structure, which DFT may not use (7 atoms): 8 s on 4 vCPUs (AMD EPYC).", "r²SCAN single point, 5 runs (7 atoms): from 5 s (432 k-points, light settings) to 16 s (722 k-points, spin-polarised) on 4 vCPUs (AMD EPYC), summing to 44 s.", "r²SCAN single point, 3 runs (spin-polarised): from 7 s (14 atoms, 200 k-points, light settings) to 46 s (28 atoms, 108 k-points, light settings) on 16 vCPUs, summing to 77 s.", "r²SCAN relaxation (7 atoms, 392 k-points, spin-polarised, 6 steps): 15 s on 16 vCPUs (Intel Xeon).", "r²SCAN single point (7 atoms, 432 k-points, spin-polarised, light settings): 97 s on 4 vCPUs (AMD EPYC).", "r²SCAN single point, 5 runs (14 atoms, spin-polarised, light settings): from 36 s to 94 s (both of those: 200 k-points) on 16 vCPUs, summing to 4.7 min.", "r²SCAN single point with band energies (7 atoms, 722 k-points, bands at 208 k-points, spin-polarised): 22 s on 16 vCPUs (Intel Xeon).", "Together these used 1.9 vCPU-hours."]}}